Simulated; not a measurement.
{"formula": "GaSb0.889As0.111", "space_group": "F-43m", "property": "random alloy", "of": {"alloy": "GaSb1-xAsx", "x": 0.111}, "method": {"name": "r²SCAN+rVV10 on a special quasirandom cell of 90 atoms, at 0 K and without the entropy of mixing; the gap is HSE06's without spin–orbit coupling, self-consistent on one k-point, plus what a dense mesh adds in the end members, and with degenerate band edges averaged", "program": "The DFT code, and icet 4.0 for the arrangement", "known_error": "In our tests on 14 alloys of tetrahedral semiconductors, the gap (with spin–orbit coupling, where that was calculated) was on average 0.2 eV narrower than the measured one (mostly at low temperature); outside the nitrides the bowing was on average 0.1 eV off, and usually too small; and six alloys' interaction parameters lay on average 0.03 eV from those fitted to phase diagrams, usually above."}, "notes": ["The distances are means over each shared site's 4 nearest atoms.", "Our list of phases has no other structure of this formula, so none was compared."], "values": {"band_gap_eV": 0.82, "band_gap_with_spin_orbit_eV": 0.62, "gap_type": "direct", "valence_top_at": "Γ", "conduction_bottom_at": "Γ", "gaps_to_the_conduction_edge_at_other_points_eV": {"L": 1.05}, "bowing_at_this_x_eV": 1.18, "end_members_gaps_in_this_structure_eV": {"GaSb": 0.87, "GaAs": 1.45}, "mixing_energy_meV_per_atom": 9.0, "interaction_parameter_eV_per_shared_site": 0.183, "formation_energy_eV_per_atom": -0.223, "density_g_per_cm3": 5.58, "volume_Å3_per_atom": 27.73, "volume_above_vegards_law_percent": 0.0, "mean_nearest_neighbour_distances_Å": {"Ga–Sb": 2.64, "Ga–As": 2.49}}, "structure": {"cell": {"a": 6.054}, "sites": [["Ga", "4a", 0, 0, 0], [{"Sb": 0.889, "As": 0.111}, "4c", 0.25, 0.25, 0.25]], "relaxed_in": "r²SCAN+rVV10", "starting_structure": "one between the relaxed GaSb and GaAs, both begun in the structure of GaSb, which is a calculated one from the Materials Project"}, "ground_state": {"method": "r²SCAN+rVV10", "program": "dft", "energy_above_hull_meV_per_atom": 9}, "notes_on_the_results": {"notes": ["The gap with spin–orbit coupling is HSE06's, less the 0.20 eV that the coupling takes from r²SCAN+rVV10's gap in this cell.", "The structure is the supercell's average, in GaSb's symmetry, and the atoms lie up to 0.19 Å from its sites. A learned potential took the relaxation's first steps, and DFT finished it.", "The formation energy is relative to α-Ga, rhombohedral Sb and grey As."]}, "run_times": {"this_property": ["r²SCAN+rVV10 single point, 7 runs (2 atoms): from 2 s (6×6×6 k-mesh) to 8 s (9×9×9 k-mesh) on 4 vCPUs, summing to 36 s.", "r²SCAN+rVV10 relaxation, 2 runs (2 atoms, 7×7×7 k-mesh, 4 steps): 6 to 8 s each on 4 vCPUs.", "r²SCAN+rVV10 relaxation (90 atoms, 2×2×2 k-mesh, 4 steps): 23 min on 16 vCPUs (Intel Xeon).", "r²SCAN+rVV10 single point with band energies, 6 runs (2 atoms): from 2 s (6×6×6 k-mesh, bands at 68 k-points) to 14 s (7×7×7 k-mesh, bands at 83 k-points) on 4 vCPUs, summing to 29 s.", "r²SCAN+rVV10 single point with band energies (90 atoms, 1 k-point, bands at 9 k-points): 7.0 min on 16 vCPUs (AMD EPYC).", "r²SCAN+rVV10+SOC single point with band energies, 4 runs (2 atoms): from 7 s (6×6×6 k-mesh, bands at 8 k-points) to 12 s (6×6×6 k-mesh, with a search for the band edges) on 4 vCPUs, summing to 36 s.", "r²SCAN+rVV10+SOC single point with band energies (90 atoms, 1 k-point, bands at 1 k-point): 28 min on 32 vCPUs (Intel Xeon).", "The learned potential PET-MAD, relaxations of the shaken end members, with the choice of their supercell (90 atoms): 40 s on 4 vCPUs (AMD EPYC).", "HSE06 single point with band energies, 4 runs (2 atoms, bands at 4 k-points): from 9 s to 22 s (both of those: 7×7×7 k-mesh) on 16 vCPUs (AMD EPYC), summing to 51 s.", "icet and the learned potential PET-MAD, search for a special quasirandom structure, and its relaxation to start DFT from (90 atoms): 35 s on 4 vCPUs (AMD EPYC).", "HSE06 single point with unfolded bands (90 atoms, 1 k-point, bands at 3 k-points): 55 min on 32 vCPUs (Intel Xeon).", "Together these used 53 vCPU-hours.", "Of these, the runs added for a random alloy's supercell used 53 vCPU-hours.", "Its runs, timed or not, include those on its pure end members."]}}